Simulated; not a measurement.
{"capacitor": "A film of tetragonal (P4mm) PbZr₀.₅Ti₀.₅O₃ (001), 17 cation planes thick, ending in PbO, at the polar bulk's lattice, between Ni(001) electrodes", "model": "It's a periodic stack at 0 K, which starts as one domain with abrupt, coherent interfaces, though the search may move their outermost anions. One slab of the electrode joins the film's top to the next image's bottom, which shorts the capacitor. The cell's area is 31.8 Å², each plane has 2 of the film's cations, and the electrodes are strained onto it. The alloy is one ordered arrangement, with the same composition in every layer, so its gap can differ from a random alloy's. All but three planes at each face of the film move sideways as one, so in its middle the octahedra can't tilt, nor the film polarise in its plane. Each electrode is centred on the fourfold axis of a simple perovskite's cell, and the stack is held to whatever symmetry it has.", "method": "Plane-wave PAW DFT in VASP 6.6.1 at 520 eV, with 8 irreducible k-points, Gaussian smearing of 0.15 eV and collinear spin. For each face the learned potential PET-MAD proposed structures, from the registries that keep a simple perovskite's fourfold axis, at one orientation of the electrode. Where it found several low ones, they were ranked by three DFT steps each, in a film of 9 cation planes whose middle was held as in the bulk. The whole stack's atoms and its third cell vector were then relaxed in r²SCAN+rVV10, with PET-MAD proposing the steps. Every other method is a single point on that structure. A barrier is the distance from the Fermi level to the film's band edge, extrapolated to its outermost cations along the straight line of the electrostatic potential at its middle's atoms, whose slope is the field. In a polar (001) fluorite that line is fitted with a tail from each face, which falls to 31% a plane, so its field is the one that the middle would have without the faces' distortions. r²SCAN+rVV10's edges are those of a crystal that repeats the film's middle, on a Γ-centred mesh and without spin–orbit coupling. Each other method's edges are those, moved by its difference from r²SCAN+rVV10 in the bulk. r²SCAN+rVV10, PBEsol, LDA and RPBE, whose gaps are too small, are each self-consistent in the whole stack. The values with HSE06's edges keep r²SCAN+rVV10's potential and Fermi level in the stack. HSE06's shift of the bulk's edges is calculated with the PAW file Pb_d, and everything else with Pb_d_GW. The polarisation is the Berry phase of the crystal that repeats the middle, and the displacement field adds the electrons' response to the film's field, by PBEsol's optical permittivity. A layer's offset is null where it lacks a fifth or more of the bulk's anions. A contact is a pair within 1.2 times the sum of its covalent radii, and isn't a bond where anions lie between two metals.", "known_errors": "These ideal interfaces miss our marks against measured ones, which are rough, oxidised and full of defects. Our 52 barriers with HSE06's edges are a mean of 0.6 eV (28%) off, counting three that we couldn't calculate as wholly wrong, and their changes between electrodes 0.47 eV (94%), with 71% of signs right. In GaN the Fermi level always came out too near the valence band, by up to 1.2 eV. In our own tests, HSE06 in the whole stack differed from its edges alone by a mean of 0.15 eV, and by up to 0.7 (25%). An electrode twice as thick moved two stacks' barriers by up to 0.07 eV (3%), and Quantum ESPRESSO matched VASP's PBEsol barriers to a mean of 0.01 eV (under 1%). The barriers' changes on switching also miss our mark. Eight are a mean of 0.7 eV (130%) from measured ones, which is worse than guessing no change. SrRuO₃'s screening length on BaTiO₃ is 2.1 and 3.4 times two measured ones. An electrode twice as thick moved two stacks' changes by 0.05 eV (14 and 10%). Faces of nearly the same energy can have very different barriers, and the search can miss a lower one. Between HfO₂, Hf₀.₅Zr₀.₅O₂ and ZrO₂ on one electrode, beyond the usual shift between those films, 30% of the barriers differed by over 0.25 eV (14% of their mean), and the worst by 2.5 eV, which can reverse the change on switching. So such a difference may come from the face that was found, and not from the film or electrode.", "numerical_checks": "The relaxation took 12 DFT points, and left a largest force of 0.008 eV/Å. A finer k-mesh moves PBEsol's barriers by up to 0.013 eV (0.6% of its gap), and the voltage across the film from -0.167 to -0.163 V (by 2%).", "doubts": ["Some of these results are doubtful; see the notes after them."], "the_film's_bulk": {"lattice": "stress-free", "atoms_in_its_cell": 10, "that_cell's_r²SCAN+rVV10_edges_A": [5.64, 5.64, 4.257], "angles_deg": [90.0, 90.0, 90.0], "gaps_eV": {"r²SCAN+rVV10": 2.8, "PBEsol": 2.39, "LDA": 2.34, "RPBE": 2.49, "TASK": 3.41, "HSE06": 3.51}, "the_polar_phase's_r²SCAN+rVV10_polarisation_across_the_film_uC_per_cm2": 84.5, "its_PBEsol_optical_permittivity": 6.25}, "the_electrodes": {"crystal": "fcc Ni", "face": "Ni(001)", "r²SCAN+rVV10_bulk_a_b_c_A": [3.469, 3.469, 3.469], "principal_strains_to_fit_the_film_percent": [2.8, 2.8], "atomic_planes": 6, "atoms_in_its_first_plane": {"Ni": 5}}, "on_switching": {"about": "The downward state is the upward one inverted. Each electrode starts from one registry in both polarities, but this stack has no rotation axis to hold it, so its faces can slide and distort as they relax. The effective screening length is ε₀ times the barrier's change over the displacement field's, and is negative where that bonding outweighs the imperfect screening.", "either_electrode": {"electron_barrier_with_the_polarisation_pointing_away_less_towards_it_eV": {"r²SCAN+rVV10": 0.07, "PBEsol": 0.17, "LDA": 0.19, "RPBE": 0.17, "the_methods_agree_in_sign": "yes", "PBEsol_on_a_finer_k-mesh": 0.16}, "r²SCAN+rVV10_effective_screening_length_A": 0.004}}, "polarised_upwards": {"outcome": "It stays polar, with 100% of the bulk's polarisation across its middle.", "between_the_outermost_cation_planes_A": 34.01, "barriers_at_the_bottom_and_top_eV": {"HSE06's edges on r²SCAN+rVV10's line-up": {"for_electrons": [1.46, 1.39], "for_holes": [2.05, 2.12]}, "r²SCAN+rVV10": {"for_electrons": [1.16, 1.09], "for_holes": [1.64, 1.71]}, "PBEsol": {"for_electrons": [1.07, 0.9], "for_holes": [1.32, 1.48]}, "LDA": {"for_electrons": [1.04, 0.85], "for_holes": [1.29, 1.48]}, "RPBE": {"for_electrons": [1.09, 0.92], "for_holes": [1.39, 1.56]}, "PBEsol_on_a_finer_k-mesh": {"for_electrons": [1.08, 0.92], "for_holes": [1.31, 1.47]}}, "upward_field_in_the_film_MV_per_cm": {"r²SCAN+rVV10": -0.2, "PBEsol": -0.5, "LDA": -0.6, "RPBE": -0.5}, "r²SCAN+rVV10_in_the_middle": {"upward_polarisation_of_its_structure_at_no_field_uC_per_cm2": 84.9, "upward_displacement_field_uC_per_cm2": 84.8, "strain_across_the_film_percent": 0.2}, "r²SCAN+rVV10_cation_planes_from_the_bottom": {"height_A": [0.0, 1.92, 4.26, 6.16, 8.52, 10.43, 12.78, 14.69, 17.05, 18.96, 21.31, 23.23, 25.58, 27.49, 29.82, 31.73, 34.01], "cations'_offset_above_their_layer's_anions_A": [0.9, 0.38, 0.47, 0.35, 0.49, 0.36, 0.49, 0.36, 0.49, 0.36, 0.49, 0.36, 0.48, 0.36, 0.46, 0.37, 0.39], "that_offset_in_the_bulk_A": [0.48, 0.36, 0.48, 0.36, 0.48, 0.36, 0.48, 0.36, 0.48, 0.36, 0.48, 0.36, 0.48, 0.36, 0.48, 0.36, 0.48], "states_at_the_Fermi_level_per_eV_and_cation": [0.088, 0.022, 0.0026, 0.00049, 9.6e-05, 1.3e-05, 7.1e-06, 7.1e-07, 9.5e-07, 1e-06, 5.7e-06, 2.3e-05, 9.4e-05, 0.00063, 0.0038, 0.017, 0.14], "cations'_mean_Bader_charge_e": [1.26, 2.43, 1.39, 2.46, 1.4, 2.45, 1.4, 2.46, 1.4, 2.45, 1.4, 2.46, 1.4, 2.45, 1.4, 2.45, 0.89]}, "r²SCAN+rVV10_interfaces": {"bottom": {"outermost_cations_to_the_electrode's_first_plane_A": 2.42, "that_plane's_buckling_A": 0.23, "outermost_non-metals'_heights_beyond_those_cations_A": {"O": [0.36, 1.44]}, "contacts_from_the_film_to_the_electrode": [{"pair": "O–Ni", "per_nm2": 15.7, "shortest_and_mean_A": [1.89, 2.0]}, {"pair": "Pb–Ni", "per_nm2": 12.6, "shortest_and_mean_A": [2.75, 2.78]}], "this_face_has_reacted": "The electrode took 1 of the film's O in each cell, against 2 of its cations in a plane.", "Bader_charge_of_the_electrode's_nearer_half_e_per_nm2": 2.88, "outermost_non-metals'_mean_Bader_charges_e": {"O": -1.17}, "mean_moment_in_the_electrode's_first_plane_muB": 0.74, "search": "PET-MAD relaxed 2 structures, and DFT tried 2. In J/m² over the chosen one, as the mean of both polarities, they had 0.00, 0.21 in r²SCAN+rVV10, roughly, and 0.00, 0.24 on PET-MAD."}, "top": {"outermost_cations_to_the_electrode's_first_plane_A": 2.21, "that_plane's_buckling_A": 0.48, "outermost_non-metals'_heights_beyond_those_cations_A": {"O": [-0.56, -0.21]}, "contacts_from_the_film_to_the_electrode": [{"pair": "O–Ni", "per_nm2": 3.1, "shortest_and_mean_A": [2.05, 2.05]}, {"pair": "Pb–Ni", "per_nm2": 15.7, "shortest_and_mean_A": [2.61, 2.75]}], "Bader_charge_of_the_electrode's_nearer_half_e_per_nm2": -0.54, "outermost_non-metals'_mean_Bader_charges_e": {"O": -1.2}, "mean_moment_in_the_electrode's_first_plane_muB": 0.64, "search": "PET-MAD relaxed 2 structures, and DFT tried 2. In J/m² over the chosen one, as the mean of both polarities, they had 0.00, 0.21 in r²SCAN+rVV10, roughly, and 0.00, 0.24 on PET-MAD."}}, "r²SCAN+rVV10_structure": {"formula": "O50Pb18Ti8Zr8Ni30", "cell_A": [[5.64, 0.0, 0.0], [0.0, 5.64, 0.0], [0.564, 1.692, 47.005]], "only_these_atoms_are_printed": "those from 0.7 Å inside the outermost cations' planes to 3.7 Å outside", "atoms_x_y_z_A": "Ni 0.54 4.40 -2.47; Ni 4.00 3.26 -2.47; Ni 5.12 1.07 -2.47; Ni 1.68 2.20 -2.46; Ni 2.84 5.56 -2.25; O 0.02 2.75 -1.44; O 2.69 5.51 -0.36; Pb 0.10 0.02 0.00; Pb 2.82 2.96 0.00; O 0.09 3.03 33.45; O 2.78 5.53 33.80; Pb 5.58 5.55 34.01; Pb 2.64 2.90 34.01; Ni 2.82 5.55 35.85; Ni 3.98 3.27 36.30; Ni 0.56 4.40 36.31; Ni 5.12 1.05 36.32; Ni 1.69 2.18 36.33"}}, "notes_on_the_results": {"doubts": ["In this stack, the bottom face reacted in the search and isn't abrupt, as the electrode took 1 of the film's O in each cell, against 2 of its cations in a plane."]}, "run_times": ["r²SCAN+rVV10 relaxation of the film's bulk crystal in VASP (10 atoms): 1,257 s on 32 vCPUs (AMD EPYC).", "r²SCAN+rVV10, PBEsol, LDA, RPBE, TASK band edges of the film's bulk crystal in VASP (10 atoms): 85 s on 32 vCPUs (Intel Xeon).", "r²SCAN+rVV10, HSE06 band edges of the film's bulk crystal in VASP (10 atoms): 693 s on 32 vCPUs (Intel Xeon).", "r²SCAN+rVV10 Berry phases and PBEsol optical permittivity of the film's bulk crystal in VASP (10 atoms): 936 s on 32 vCPUs (AMD EPYC).", "r²SCAN+rVV10 relaxation of an electrode's bulk crystal in VASP (4 atoms): 412 s on 16 vCPUs (AMD EPYC).", "search for an interface's structure with the learned potential PET-MAD, 2 runs (64 atoms): 62 to 76 s each on 8 vCPUs (AMD EPYC, Intel Xeon).", "first relaxation of a capacitor with the learned potential PET-MAD, 3 runs (74 to 114 atoms): 14 to 22 s each on 8 vCPUs (Intel Xeon).", "r²SCAN+rVV10 relaxation of a capacitor in VASP, with steps from PET-MAD, 2 runs (74 atoms): 5,817 to 7,009 s each on 32 vCPUs (AMD EPYC, Intel Xeon).", "r²SCAN+rVV10 relaxation of a capacitor in VASP, with no result as it ran out of memory, 2 runs: 24 to 49 s each on 32 vCPUs (AMD EPYC, Intel Xeon).", "r²SCAN+rVV10 relaxation of a capacitor in VASP, with steps from PET-MAD, 2 runs (114 atoms): 16,321 to 20,342 s each on 60 vCPUs (Intel Xeon).", "r²SCAN+rVV10 relaxation of a capacitor in VASP, with no result as it stopped with an error: 26 s on 32 vCPUs (Intel Xeon).", "r²SCAN+rVV10 single point of a capacitor in VASP, with no result as it stopped with an error: 24 s on 32 vCPUs (AMD EPYC).", "r²SCAN+rVV10 single point of a capacitor in VASP, with no result as it ran out of memory: 78 s on 32 vCPUs (AMD EPYC).", "r²SCAN+rVV10 single point of a capacitor in VASP, with Bader charges by critic2 (114 atoms): 12,282 s on 60 vCPUs (AMD EPYC).", "single points of a capacitor in VASP, with no result as it stopped with an error, 3 runs: 9 to 59 s each on 32 vCPUs (AMD EPYC, Intel Xeon).", "single points of a capacitor in VASP, with no result as it ran out of memory, 2 runs: 15 s each on 32 vCPUs (AMD EPYC).", "PBEsol, LDA, RPBE single points of a capacitor in VASP (114 atoms): 17,374 s on 60 vCPUs (Intel Xeon).", "PBEsol single point of a capacitor in VASP (114 atoms): 8,653 s on 60 vCPUs (Intel Xeon).", "single points of a capacitor in VASP, with no result: 5,873 s on 60 vCPUs (AMD EPYC).", "r²SCAN+rVV10 band edges and Berry phase of a crystal that repeats the film's middle in VASP (10 atoms): 92 s on 32 vCPUs (Intel Xeon)."]}